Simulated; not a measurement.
{"formula": "VPt9In2", "space_group": "P4/mmm", "property": "orbital make-up of the electronic states", "method": {"name": "r²SCAN, with Löwdin's projections of the states", "program": "our DFT code", "known_error": "In our tests on 61 crystals, our DFT code and VASP agreed within 0.05 eV on a centre and 1 point on a share nine times in ten, but another choice of orbitals often changes a share by 10 to 60% of itself, and typically moves a centre by 0.1 eV, or by 0.3 for an early metal's d and 0.7 for a metal's p."}, "notes": ["Our DFT code projects the states on free atoms' orbitals, made orthogonal by Löwdin's method, and our own script averages over energy, so counts and shares are approximate.", "A shell's centre is the mean energy of the middle 80% of its filled states, over all its element's atoms, and its marks are the means around their 10% and 90% points. Its count includes its share of the bonds, so a formally empty shell has one too.", "Energies are from the Fermi level, and states are counted down to −12 eV, or −17 for V 3d, In 5s and In 5p. A shell may have gaps between its marks, so its centre is a mean and needn't be a level. Weight in a distant band can pull a mark far out, and the centre too.", "Densities of states are of both spins, and are converged to about 5%, except beside narrow peaks and in dips. Those at the Fermi level are averaged over about 0.1 eV, so beside a steep edge they take in its tail.", "The rest of the states lies in shells that aren't named, such as most elements' outer s, or in no orbital, as between the atoms. Most metals' empty p shells aren't projected on, so their neighbours' counts and shares take in part of that weight.", "These states are calculated without spin–orbit coupling, which would split In 5p and Pt 5d.", "The remaining notes are on the crystal's structure and ground state.", "r²SCAN can give a metal moments that are too large, or that the real one lacks, and can choose the wrong order."], "caution": "The crystal's structure or ground state is in some doubt; see the notes after the results.", "values": {"filled_shells": {"V 3d": {"electrons_per_atom": 3.7, "centre_eV": -2.33, "lower_mark_eV": -5.6, "upper_mark_eV": -0.3}, "Pt 5d": {"electrons_per_atom": 9.0, "centre_eV": -3.41, "lower_mark_eV": -5.9, "upper_mark_eV": -1.1}, "In 5s": {"electrons_per_atom": 1.2, "centre_eV": -6.43, "lower_mark_eV": -9.3, "upper_mark_eV": -0.8}, "In 5p": {"electrons_per_atom": 2.1, "centre_eV": -4.81, "lower_mark_eV": -7.8, "upper_mark_eV": -1.6}}, "states_at_the_fermi_level_per_eV_per_atom": 0.66, "mean_states_per_eV_per_atom_in_ranges_from_the_fermi_level": {"−1.5 to 0 eV": 0.86, "−0.3 to 0 eV": 0.79, "0 to 0.3 eV": 0.51, "0 to 1.5 eV": 0.51}, "shares_at_the_fermi_level_percent": {"Pt 5d": 80, "V 3d": 13, "In 5p": 2, "In 5s": 1, "the rest": 5}, "states_at_the_fermi_level_per_eV_per_atom_of_its_element": {"V 3d": 1.04, "Pt 5d": 0.7, "In 5s": 0.04, "In 5p": 0.069}}, "structure": {"cell": {"a": 3.971, "c": 11.937}, "sites": [["V", "1a", 0, 0, 0], ["Pt", "1c", 0.5, 0.5, 0], ["Pt", "2e", 0, 0.5, 0.5], ["Pt", "2h", 0.5, 0.5, 0.3285], ["Pt", "4i", 0, 0.5, 0.1561], ["In", "2g", 0, 0, 0.3314]], "relaxed_in": "r²SCAN", "starting_structure": "a calculated one from the Alexandria database"}, "ground_state": {"method": "r²SCAN", "program": "our DFT code", "energy_above_hull_meV_per_atom": 0, "magnetic_order": "antiferromagnetic", "kind_of_order_is_decided_in_this_method": false}, "notes_on_the_results": {"notes": ["Within 1.5 eV of the Fermi level the density of states, per eV and atom and averaged over about 0.1 eV, is highest (1.28) at the lower end of that range. Within 1.5 eV of the Fermi level it is lowest (0.25) at +0.60 eV.", "The remaining notes are on the crystal's structure and ground state.", "The magnetic order is undecided, since the lowest states are too close to rank with confidence."]}, "run_times": {"this_property": ["Our DFT code, r²SCAN single point with density of states (24 atoms, 243 k-points, 867-point k-mesh for the density of states, spin-polarised): 83 s on 16 vCPUs (AMD EPYC)."]}}